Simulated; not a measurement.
{"formula": "Ce4Rh4Si3", "space_group": "C2/c", "property": "magnetic moments under pressure", "method": {"name": "r²SCAN, from cells of slightly less and more volume with the shape and atoms relaxed, at 0 K", "program": "dft", "known_error": "In our tests of r²SCAN on three strongly magnetic metals, the net moment's fall with pressure was within 12% of the measured one in two of them, but three times too small in YFe₂, and in 29 crystals whose d ln m/d ln V was 1 or more, another meta-GGA found no magnetic order in half, and typically differed by a factor of two in the rest."}, "notes": ["The remaining notes are on the crystal's structure and ground state.", "r²SCAN leaves the 4f electron of trivalent Ce at the Fermi level, which can make an insulator a metal. A partly filled 4f shell has several states in r²SCAN, and a calculation can end in one that is up to 0.1 eV per atom above the lowest.", "r²SCAN can give a metal moments that are too large, or that the real one lacks, and can choose the wrong order."], "caution": "The crystal's structure or ground state is in some doubt; see the notes after the results.", "values": {"log_moment_slope_with_log_volume": 1.98, "hydrostatic_bulk_modulus_GPa": 87.4}, "structure": {"cell": {"a": 20.477, "b": 5.753, "c": 7.945, "beta": 111.32}, "sites": [["Ce", "8f", 0.0652, 0.1453, 0.1698], ["Ce", "8f", 0.1707, 0.387, 0.903], ["Rh", "8f", 0.0621, 0.3628, 0.5213], ["Rh", "8f", 0.2178, 0.145, 0.3208], ["Si", "4e", 0, 0.6337, 0.25], ["Si", "8f", 0.1741, 0.1208, 0.5678]], "relaxed_in": "r²SCAN", "starting_structure": "a calculated one from the Materials Project"}, "ground_state": {"method": "r²SCAN", "program": "dft", "energy_above_hull_meV_per_atom": 0, "magnetic_order": "ferromagnetic", "kind_of_order_is_decided_in_this_method": false}, "notes_on_the_results": {"notes": ["With 2% less and more volume (steps of 0.02 in ln V), and the shape and atoms relaxed, in the same magnetic order, the pressure changes by +1.86 and −1.63 GPa, which is a bulk modulus of 87.4 GPa. Each 1% of volume changes a by 0.23%, b by 0.50% and c by 0.31%, and the angles too.", "The integral of the spin density's size, which is 0.36 μB per atom, changes by −3.86% when squeezed and by +4.04% when stretched, so d ln m/d ln V is 1.98. The net moment changes by −0.170 and +0.190 μB per formula unit.", "The remaining notes are on the crystal's structure and ground state.", "The magnetic order is undecided, since the lowest states are too close to rank with confidence."]}, "run_times": {"this_property": ["r²SCAN relaxation in a fixed cell, with its SCF unconverged (22 atoms, 243 k-points, spin-polarised): 19 min on 16 vCPUs (Intel Xeon).", "r²SCAN relaxation in a fixed cell (22 atoms, 243 k-points, spin-polarised, 3 steps): 58 min on 32 vCPUs (Intel Xeon).", "r²SCAN relaxation in a fixed cell, 8 runs (22 atoms, 243 k-points, spin-polarised): from 22 min (3 steps) to 43 min (6 steps) on 16 vCPUs (Intel Xeon), summing to 4.4 h.", "Together these used 107 vCPU-hours."]}}